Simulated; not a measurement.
{"formula": "C13H13IO4S", "space_group": "P-1", "property": "electric field gradients and quadrupole couplings", "method": {"name": "r²SCAN+rVV10", "program": "dft", "known_error": "In our tests on 74 crystals, 83 quadrupole couplings of various elements lay typically 10% from the measured ones, and within 25% four times in five, though small ones can be far off."}, "notes": ["The gradients are for atoms at rest. Vzz is the tensor's principal value of largest size. A coupling is the size of eQVzz/h, for the isotope's tabulated quadrupole moment Q (Stone, IAEA, INDC(NDS)-0833, 2021). A site's number counts its element's sites in the structure's order.", "Spin–orbit coupling is left out, which can move the gradients at and beside I. In our tests it moved some heavy elements' by next to nothing, and Bi's in Bi₂Se₃ by over half.", "Our tests had no ²H. Where water or a CH₃, NH₃ or NH₄ group turns, a measured coupling is an average, and can be far smaller.", "The remaining notes are on the crystal's structure and ground state.", "In a crystal of molecules, the gap in r²SCAN+rVV10 was typically 35 to 45% narrower than by G₀W₀ in our tests."], "caution": "Some of these results are doubtful; see the notes after them.", "values": {"sites": {"C1": {"Vzz_1e21_V_per_m2": 2.28, "asymmetry": 0.03}, "C2": {"Vzz_1e21_V_per_m2": -2.98, "asymmetry": 0.66}, "C3": {"Vzz_1e21_V_per_m2": 2.39, "asymmetry": 0.45}, "C4": {"Vzz_1e21_V_per_m2": 2.39, "asymmetry": 0.33}, "C5": {"Vzz_1e21_V_per_m2": 1.92, "asymmetry": 0.59}, "C6": {"Vzz_1e21_V_per_m2": 2.35, "asymmetry": 0.18}, "C7": {"Vzz_1e21_V_per_m2": -3.46, "asymmetry": 0.74}, "C8": {"Vzz_1e21_V_per_m2": 0.97, "asymmetry": 0.9}, "C9": {"Vzz_1e21_V_per_m2": -3.43, "asymmetry": 0.53}, "C10": {"Vzz_1e21_V_per_m2": 3.52, "asymmetry": 0.96}, "C11": {"Vzz_1e21_V_per_m2": 5.01, "asymmetry": 0.08}, "C12": {"Vzz_1e21_V_per_m2": 1.46, "asymmetry": 0.95}, "C13": {"Vzz_1e21_V_per_m2": 0.73, "asymmetry": 0.37}, "H1": {"Vzz_1e21_V_per_m2": 2.8, "asymmetry": 0.02, "isotope": "2H", "quadrupole_coupling_size_MHz": 0.193, "highest_NQR_line_MHz": 0.146}, "H2": {"Vzz_1e21_V_per_m2": 2.83, "asymmetry": 0.09, "isotope": "2H", "quadrupole_coupling_size_MHz": 0.195, "highest_NQR_line_MHz": 0.151}, "H3": {"Vzz_1e21_V_per_m2": 2.72, "asymmetry": 0.08, "isotope": "2H", "quadrupole_coupling_size_MHz": 0.188, "highest_NQR_line_MHz": 0.145}, "H4": {"Vzz_1e21_V_per_m2": 2.78, "asymmetry": 0.03, "isotope": "2H", "quadrupole_coupling_size_MHz": 0.192, "highest_NQR_line_MHz": 0.146}, "H5": {"Vzz_1e21_V_per_m2": 2.75, "asymmetry": 0.04, "isotope": "2H", "quadrupole_coupling_size_MHz": 0.19, "highest_NQR_line_MHz": 0.144}, "H6": {"Vzz_1e21_V_per_m2": 2.87, "asymmetry": 0.07, "isotope": "2H", "quadrupole_coupling_size_MHz": 0.199, "highest_NQR_line_MHz": 0.152}, "H7": {"Vzz_1e21_V_per_m2": 2.67, "asymmetry": 0.07, "isotope": "2H", "quadrupole_coupling_size_MHz": 0.185, "highest_NQR_line_MHz": 0.142}, "H8": {"Vzz_1e21_V_per_m2": 2.78, "asymmetry": 0.03, "isotope": "2H", "quadrupole_coupling_size_MHz": 0.192, "highest_NQR_line_MHz": 0.146}, "H9": {"Vzz_1e21_V_per_m2": 2.69, "asymmetry": 0.07, "isotope": "2H", "quadrupole_coupling_size_MHz": 0.186, "highest_NQR_line_MHz": 0.143}, "H10": {"Vzz_1e21_V_per_m2": 2.8, "asymmetry": 0.04, "isotope": "2H", "quadrupole_coupling_size_MHz": 0.193, "highest_NQR_line_MHz": 0.147}, "H11": {"Vzz_1e21_V_per_m2": 2.29, "asymmetry": 0.06, "isotope": "2H", "quadrupole_coupling_size_MHz": 0.158, "highest_NQR_line_MHz": 0.121}, "H12": {"Vzz_1e21_V_per_m2": 2.69, "asymmetry": 0.07, "isotope": "2H", "quadrupole_coupling_size_MHz": 0.186, "highest_NQR_line_MHz": 0.143}, "H13": {"Vzz_1e21_V_per_m2": 2.79, "asymmetry": 0.02, "isotope": "2H", "quadrupole_coupling_size_MHz": 0.193, "highest_NQR_line_MHz": 0.146}, "O1": {"Vzz_1e21_V_per_m2": -14.8, "asymmetry": 0.02, "isotope": "17O", "quadrupole_coupling_size_MHz": 9.15, "highest_NQR_line_MHz": 2.75}, "O2": {"Vzz_1e21_V_per_m2": 16.6, "asymmetry": 0.25, "isotope": "17O", "quadrupole_coupling_size_MHz": 10.3, "highest_NQR_line_MHz": 3.05}, "O3": {"Vzz_1e21_V_per_m2": 14.2, "asymmetry": 0.33, "isotope": "17O", "quadrupole_coupling_size_MHz": 8.8, "highest_NQR_line_MHz": 2.59}, "O4": {"Vzz_1e21_V_per_m2": 15.0, "asymmetry": 0.4, "isotope": "17O", "quadrupole_coupling_size_MHz": 9.3, "highest_NQR_line_MHz": 2.71}, "S": {"Vzz_1e21_V_per_m2": -20.1, "asymmetry": 0.24, "isotope": "33S", "quadrupole_coupling_size_MHz": 33.7, "highest_NQR_line_MHz": 17.0}, "I": {"Vzz_1e21_V_per_m2": 107, "asymmetry": 0.06, "Vzz_axis": "towards a neighbouring C", "isotope": "127I", "quadrupole_coupling_size_MHz": 1778, "highest_NQR_line_MHz": 533}}}, "structure": {"cell": {"a": 8.401, "b": 9.696, "c": 9.781, "alpha": 69.79, "beta": 78.08, "gamma": 65.2}, "sites": [["C", "2i", 0.0067, 0.2534, 0.0186], ["C", "2i", 0.021, 0.2214, 0.5757], ["C", "2i", 0.0299, 0.8763, 0.2978], ["C", "2i", 0.0467, 0.733, 0.5594], ["C", "2i", 0.1546, 0.9305, 0.3105], ["C", "2i", 0.1703, 0.7877, 0.5719], ["C", "2i", 0.2198, 0.8861, 0.4463], ["C", "2i", 0.2407, 0.0321, 0.213], ["C", "2i", 0.3479, 0.0425, 0.293], ["C", "2i", 0.3739, 0.3077, 0.2057], ["C", "2i", 0.4001, 0.5503, 0.1762], ["C", "2i", 0.4665, 0.1292, 0.2566], ["C", "2i", 0.4712, 0.3969, 0.7905], ["H", "2i", 0.0058, 0.6657, 0.9219], ["H", "2i", 0.0011, 0.6571, 0.6546], ["H", "2i", 0.0261, 0.0889, 0.805], ["H", "2i", 0.0171, 0.6809, 0.0956], ["H", "2i", 0.0804, 0.8115, 0.9344], ["H", "2i", 0.2244, 0.7555, 0.675], ["H", "2i", 0.2734, 0.5877, 0.2382], ["H", "2i", 0.3434, 0.4396, 0.8497], ["H", "2i", 0.3769, 0.5943, 0.0602], ["H", "2i", 0.4534, 0.4409, 0.6735], ["H", "2i", 0.4353, 0.9042, 0.8326], ["H", "2i", 0.4602, 0.9044, 0.6496], ["H", "2i", 0.479, 0.7325, 0.1757], ["O", "2i", 0.2316, 0.3794, 0.1551], ["O", "2i", 0.2315, 0.9831, 0.9703], ["O", "2i", 0.3356, 0.9556, 0.4358], ["O", "2i", 0.4748, 0.3776, 0.219], ["S", "2i", 0.2306, 0.1124, 0.0229], ["I", "2i", 0.2102, 0.3049, 0.5883]], "relaxed_in": "r²SCAN+rVV10", "starting_structure": "a measured one from the Crystallography Open Database"}, "ground_state": {"method": "r²SCAN+rVV10", "program": "dft", "energy_above_hull_meV_per_atom": 234, "magnetic_order": "none"}, "notes_on_the_results": {"notes": ["By Löwdin's projections, I's p orbital along the axis of Vzz holds 1.12 electrons, and the two across it 1.95 each on average. These counts move charge from anions to cations, so they compare only between sites with like neighbours, and to about 0.03 electron. In our tests such counts followed large changes of a gradient, but not always those of about 10%.", "Where the asymmetry is near 1, Vzz's sign and axis say little."]}, "run_times": {"this_property": ["r²SCAN+rVV10 single point with electric field gradients (64 atoms, 64 k-points): 42 s on 16 vCPUs (Intel Xeon).", "r²SCAN+rVV10 single point (64 atoms, 64 k-points): 39 s on 16 vCPUs (AMD EPYC).", "Together these used 22 vCPU-minutes."]}}